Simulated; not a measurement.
{"formula": "La5GaSe8", "space_group": "I-4", "property": "Seebeck coefficient against doping and temperature", "of": {"carriers": "electrons"}, "method": {"name": "Boltzmann equation at a constant relaxation time, on r²SCAN's bands with spin–orbit coupling and without rVV10", "program": "The DFT code and BoltzTraP2 26.3.1", "known_error": "In our only tests with gaps over 1 eV in r²SCAN, on three oxides and TiCoSb, whose gaps reach 2.2 eV, it fell short of all 14 measured coefficients, typically by a third."}, "notes": ["BoltzTraP2 interpolated the bands from 127 k-points that symmetry leaves distinct, and misses further points near the edges by about 1 meV.", "Each mass is that of one parabolic band with as many electrons and the same conductivity or Seebeck coefficient.", "The values without an axis are for grains of all orientations side by side.", "While one sign of carrier conducts, the coefficient depends on how the relaxation time changes with energy, and not on its length. The second set of values has scattering in proportion to the density of states, which in doped crystals missed measurements by more, nearly always falling short, and sometimes had the wrong sign.", "Doping only moves the Fermi level in the static crystal's bands, which is crude at 10²¹ per cm³. Phonon drag and polarons are left out, and whether the crystal can be so doped or so heated isn't calculated.", "The remaining notes are on the crystal's structure and ground state.", "The gap in r²SCAN+rVV10 is typically 20 to 30% too narrow, by our tests."], "caution": "Some of these results are doubtful; see the notes after them.", "values": {"net_doping_per_cm3": [1e+18, 1e+19, 1e+20, 1e+21], "seebeck_coefficient_microvolt_per_K": {"300 K": [-453, -260, -102, -62], "600 K": [-571, -375, -199, -111], "900 K": [-664, -470, -283, -148]}, "seebeck_coefficient_with_scattering_by_density_of_states_microvolt_per_K": {"300 K": [-390, -199, -45, 17], "600 K": [-485, -288, -106, 8], "900 K": [-553, -357, -166, -21]}, "seebeck_coefficient_by_axis_microvolt_per_K": {"a": {"300 K": [-453, -260, -102, -59], "600 K": [-570, -374, -198, -104], "900 K": [-658, -464, -278, -139]}, "c": {"300 K": [-453, -260, -100, -70], "600 K": [-573, -377, -203, -129], "900 K": [-679, -483, -298, -169]}}, "conductivity_over_relaxation_time_1e18_per_ohm_m_s": {"300 K": [0.034, 0.33, 2.7, 14], "600 K": [0.025, 0.25, 2.2, 14], "900 K": [0.018, 0.18, 1.7, 12]}, "conductivity_over_relaxation_time_by_axis_1e18_per_ohm_m_s": {"a": {"300 K": [0.037, 0.36, 3.0, 16], "600 K": [0.027, 0.27, 2.4, 14], "900 K": [0.019, 0.19, 1.8, 13]}, "c": {"300 K": [0.028, 0.27, 2.3, 12], "600 K": [0.021, 0.2, 1.8, 12], "900 K": [0.015, 0.15, 1.4, 11]}}, "undoped_seebeck_coefficient_microvolt_per_K": {"900 K": 153}, "undoped_seebeck_coefficient_with_scattering_by_density_of_states_microvolt_per_K": {"900 K": -145}, "undoped_seebeck_coefficient_by_axis_microvolt_per_K": {"a": {"900 K": 291}, "c": {"900 K": -688}}, "undoped_conductivity_over_relaxation_time_1e18_per_ohm_m_s": {"900 K": 0.0015}, "undoped_conductivity_over_relaxation_time_by_axis_1e18_per_ohm_m_s": {"a": {"900 K": 0.0019}, "c": {"900 K": 0.00061}}, "undoped_carriers_of_each_sign_per_cm3": {"900 K": 3.4e+16}, "fermi_level_above_the_conduction_band_bottom_eV": {"300 K": [-0.07, -0.01, 0.09, 0.27], "600 K": [-0.21, -0.09, 0.04, 0.24], "900 K": [-0.39, -0.22, -0.03, 0.2]}, "conductivity_mass_in_electron_masses": {"300 K": [0.84, 0.86, 1.0, 2.0], "600 K": [1.1, 1.1, 1.3, 2.1], "900 K": [1.6, 1.6, 1.7, 2.3]}, "seebeck_mass_in_electron_masses": {"300 K": [0.73, 0.74, 0.79, 2.1], "600 K": [0.91, 0.92, 1.0, 2.0], "900 K": [1.3, 1.3, 1.4, 2.0]}, "highest_power_factor_over_relaxation_time_1e10_W_per_m_K2_s": {"300 K": 5.5, "600 K": 17, "900 K": 26}, "doping_at_that_power_factor_per_cm3": {"300 K": 1e+21, "600 K": 1e+21, "900 K": 1e+21}, "seebeck_coefficient_at_that_power_factor_microvolt_per_K": {"300 K": -62, "600 K": -111, "900 K": -148}, "with_a_coefficient_of_at_least_100_microvolt_per_K": {"highest_power_factor_over_relaxation_time_1e10_W_per_m_K2_s": {"300 K": 3.0}, "doping_at_that_power_factor_per_cm3": {"300 K": 5e+19}, "seebeck_coefficient_at_that_power_factor_microvolt_per_K": {"300 K": -141}}, "gap_of_these_bands_eV": 1.36}, "structure": {"cell": {"a": 9.078, "c": 9.039}, "sites": [["La", "2a", 0, 0, 0], ["La", "8g", 0.1309, 0.2482, 0.6206], ["Ga", "2c", 0, 0.5, 0.25], ["Se", "8g", 0.0747, 0.1718, 0.2983], ["Se", "8g", 0.0754, 0.321, 0.9409]], "relaxed_in": "r²SCAN+rVV10", "starting_structure": "a calculated one from the Alexandria database"}, "ground_state": {"method": "r²SCAN+rVV10", "program": "dft", "energy_above_hull_meV_per_atom": 37, "magnetic_order": "none"}, "notes_on_the_results": {"notes": ["The bands have a gap of 1.36 eV, against a gap of 1.36 eV without spin–orbit coupling. r²SCAN puts empty f bands too low and filled ones too high, so these results would be unreliable if the narrow f bands of La lay near a band edge, which this calculation doesn't tell.", "Within 0.3 eV of their bottom, the conduction bands have minima at Γ (one valley) and at Γ (one valley, 0.23 eV higher).", "The undoped values hang on the gap, and the coefficient above all on the assumption that electrons and holes have the same relaxation time. At 900 K the two sets disagree even in its sign, so the bands alone don't settle it. At 900 K they hold only for a perfect crystal, since a real one's defects can outnumber so few carriers. At 300 and 600 K the gap is too wide for the sums to give them.", "The highest power factor is sought among the dopings of 10¹⁷ to 10²¹ per cm³ that give the coefficient the carriers' own sign, and leave the Fermi level within 0.5 eV of the gap. At 300, 600 and 900 K it is still rising at one of those limits. At 300 K its coefficient is under 100 μV/K in size, so the carriers' own conduction of heat would leave a poor thermoelectric."]}, "run_times": {"this_property": ["r²SCAN single point, 2 runs (14 atoms): 14 s (3×3×3 k-mesh) and 26 s (96 k-points) on 4 vCPUs (AMD EPYC).", "r²SCAN single point with band energies (14 atoms, 3×3×3 k-mesh, bands at 44 k-points): 15 s on 16 vCPUs (AMD EPYC).", "r²SCAN single point with band energies (14 atoms, 3×3×3 k-mesh, bands at 8 k-points): 16 s on 4 vCPUs (AMD EPYC).", "r²SCAN+SOC single point with band energies, 3 runs (14 atoms, 3×3×3 k-mesh): from 57 s (bands at 18 k-points) to 2.0 min (bands at 47 k-points) on 16 vCPUs, summing to 4.3 min.", "BoltzTraP2, band interpolation and Boltzmann transport (14 atoms, 34 bands, 127 irreducible k-points): 7 s on 4 vCPUs (AMD EPYC).", "BoltzTraP2, band interpolation and search for valleys (14 atoms, 34 bands, 127 irreducible k-points): 2 s on 4 vCPUs (AMD EPYC).", "Together these used 77 vCPU-minutes."]}}